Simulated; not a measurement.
{"formula": "CsNdHgSe3", "space_group": "Cmcm", "property": "relaxed structure and formation energy", "method": {"name": "r²SCAN+rVV10", "program": "our DFT code", "known_error": "On compounds with a large volume per atom in our tests, it missed measured formation enthalpies by 0.06 eV per atom and volumes by 1.7% on average. Its competing phases and elements may have used one too. Put on one zero, their energies agreed within 0.13 meV per atom in nine of ten, but about one magnetic run in fifty ended in another state."}, "notes": ["A learned potential took the relaxation's first steps, and DFT finished it. No distortion of lower symmetry was looked for, except any that an order of spins or orbitals brings, so the crystal may be unstable against one.", "The values with spin–orbit coupling rest on a further run, with no atom moved. All the others leave it out.", "The hull is built from a list of measured and predicted phases of these elements, in the same method. Most of those were relaxed by a learned potential and then loosely by DFT, which in a few left the potential's cell as it was.", "A label such as Se1 counts that element's sites, in the structure's order.", "Our list of phases has no other structure of this formula, so none was compared.", "Nd is calculated as trivalent, with its 4f electrons held in the core, so their moment and levels are left out. Its PAW file is pslibrary's, regenerated with an added f projector that was set by agreement with VASP.", "Holding 4f in the core leaves false steps in formation energy from one lanthanide to the next. The energy above the hull mostly cancels these steps. A frozen 4f shell overstates the lanthanides' contraction. In our r²SCAN tests against measured cells, insulators' volumes were typically 2% too large with Pr or Nd and 1 to 2% too small with Dy to Tm, against 0.5% too large with Y, La or Lu.", "The gap in r²SCAN+rVV10 is typically 20 to 30% too narrow, by our tests.", "With spin–orbit coupling a gap in r²SCAN+rVV10 is usually too narrow, so it needn't be nearer the real one than the gap without.", "Its values with spin–orbit coupling are our DFT code's without it, plus the changes that VASP finds in r²SCAN, since our DFT code can't add it with our PAW files that hold 4f electrons in the core."], "values": {"formation_energy_eV_per_atom": -1.463, "energy_above_hull_meV_per_atom": 0, "band_gap_eV": 1.74, "gap_is_direct": true, "least_direct_gap_eV": 1.74, "density_g_per_cm3": 6.15, "volume_Å3_per_atom": 32.14, "magnetic_order_without_4f_moments": "none", "formation_energy_with_spin_orbit_eV_per_atom": -1.462, "band_gap_with_spin_orbit_eV": 1.63, "least_direct_gap_with_spin_orbit_eV": 1.63, "dimensions_of_bonding": 3, "is_polar": false, "nearest_neighbours_Å": {"Hg–Se": 2.61, "Nd–Se": 2.98, "Cs–Se": 3.59}, "neighbours": {"Cs": "8 Se (2 at 3.59, 4 at 3.77 and 2 at 3.83 Å)", "Nd": "6 Se (2 at 2.98 and 4 at 2.99 Å) [NdSe₆ octahedron, angles 87 to 93°]", "Hg": "4 Se (2 at 2.61 and 2 at 2.76 Å) [HgSe₄ tetrahedron, angles 104 to 122°]", "Se1": "2 Hg at 2.76 Å, 2 Nd at 2.98 Å and 2 Cs at 3.59 Å", "Se2": "1 Hg at 2.61 Å, 2 Nd at 2.99 Å and 3 Cs (2 at 3.77 and 1 at 3.83 Å)"}, "shortest_distances_of_other_pairs_Å": {"Nd–Hg": 3.63, "Cs–Hg": 3.97}, "lowest_mixture_of_other_formulas": [{"formula": "Cs2Hg3Se4", "space_group": "Ibam", "share_of_atoms": 0.5, "formation_energy_eV_per_atom": -0.754, "structure_is_from": "the Materials Project"}, {"formula": "Nd2Se3", "space_group": "Pnma", "share_of_atoms": 0.278, "formation_energy_eV_per_atom": -2.229, "structure_is_by_analogy": true}, {"formula": "CsNdSe2", "space_group": "P6_3/mmc", "share_of_atoms": 0.222, "formation_energy_eV_per_atom": -2.032, "structure_is_by_analogy": true}], "energy_above_that_mixture_meV_per_atom": -15}, "measured": ["Measured at 153 K: a = 4.320 Å, b = 15.777 Å and c = 11.198 Å (Mitchell et al., Inorganic Chemistry, 2003; COD 4313799). The relaxed volume is 1.1% larger. In the measured cell, the relaxed fractional coordinates put every atom within 0.03 Å of its measured place.", "Measured: density 6.219 g/cm³ (orthorhombic, 153 K, calculated from X-ray cell).", "Measured: volume 31.80 Å³/atom (153 K, diffraction)."], "structure": {"cell": {"a": 4.34, "b": 15.773, "c": 11.267}, "sites": [["Cs", "4c", 0, 0.2567, 0.25], ["Nd", "4a", 0, 0, 0], ["Hg", "4c", 0, 0.5461, 0.25], ["Se", "4c", 0, 0.9381, 0.25], ["Se", "8f", 0, 0.3742, 0.5471]], "relaxed_in": "r²SCAN+rVV10", "before_relaxation": {"source": "a measured one from the Crystallography Open Database", "space_group": "Cmcm", "cell": {"a": 4.32, "b": 15.777, "c": 11.198}, "sites": [["Cs", "4c", 0, 0.2568, 0.25], ["Nd", "4a", 0, 0, 0], ["Hg", "4c", 0, 0.5445, 0.25], ["Se", "4c", 0, 0.9382, 0.25], ["Se", "8f", 0, 0.3757, 0.5478]]}}, "notes_on_the_results": {"notes": ["Through its 6 Se, Nd shares edges with 2 Nd and 4 Hg, and corners with 2 Nd (Nd–Se–Nd 142°). Through its 4 Se, Hg shares edges with 4 Nd, and corners with 2 Hg (Hg–Se–Hg 104°). That count leaves out Cs.", "The formation energy is relative to bcc Cs, double hcp Nd, solid Hg and trigonal Se.", "The relaxed crystal is itself among the listed phases, one from the Materials Project, and the Materials Project or the COD lists a sample in its space group.", "No moments survive from a start with parallel spins.", "The band gap is direct, at Γ.", "In VASP's r²SCAN, the gap with spin–orbit coupling is 1.67 eV, against 1.78 eV without it. Its band edges weren't searched for again with spin–orbit coupling, so its gap with that may be too wide."]}, "run_times": {"relaxation_and_ground_state": ["Our DFT code, r²SCAN+rVV10 single point, 2 runs (12 atoms): 21 s (24 k-points, spin-polarised) and 22 s (120 k-points) on 4 vCPUs (AMD EPYC).", "Our DFT code, r²SCAN+rVV10 relaxation (12 atoms, 24 k-points, 6 steps): 24 s on 4 vCPUs (AMD EPYC).", "Our DFT code, r²SCAN+rVV10 single point with band energies (12 atoms, 24 k-points, bands at 49 k-points): 11 s on 16 vCPUs (AMD EPYC).", "Our DFT code, r²SCAN+rVV10 single point with band energies (12 atoms, 24 k-points, bands at 4 k-points): 14 s on 4 vCPUs (AMD EPYC)."]}}